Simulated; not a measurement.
{"formula": "Pt5RhTe12", "space_group": "C2/m", "property": "barrier to an atom's migration", "of": {"atom": "Te", "mechanism": "vacancy", "path": "the easiest"}, "method": {"name": "r²SCAN+rVV10 in a supercell, on paths from nudged elastic bands in the learned potential PET-MAD", "program": "The DFT code, with UPET 0.3.1 and ASE 3.30 for the paths", "known_error": ""}, "notes": ["The barrier is the least energy, above the lowest form of one isolated vacancy, at which the hops that were found join into an endless path. The energy to make the vacancy, its binding to other defects, and zero-point motion are left out.", "The supercell has 54 atoms and repeats every 12.0 Å, with the crystal's lattice held. The vacancy is neutral, since the crystal is a metal.", "The potential's own figures and the size corrections come from structures that the learned potential PET-MAD relaxed and DFT didn't. The potential was trained on r²SCAN.", "Each energy has its own size correction, for the strain between the defect and its periodic copies, which the potential finds in a cell of 324 atoms.", "The limiting hop is that of DFT's path, and needn't be the one that sets the potential's own barrier.", "An element's sites are numbered in the order in which the structure lists them.", "The search follows a limited number of forms and hops, and can miss a lower path.", "Fixed settings of the search for hops, unless a run says otherwise: BFGS relaxes the defect's forms to 0.015 eV/Å or for 150 steps, whichever comes first. Each hop is first relaxed halfway along, in up to 5 of the roomiest ways past the atoms in between. Only hops that may bear on a barrier, and a few more, get a band, by one of those ways. Another way gets one only if its middle lies below that band's top, so a lower way can be missed. A band starts with 5 to 9 images between its ends, and has springs of 1 eV/Å² and the improved tangent. FIRE moves it to 0.3 eV/Å or for 25 steps, and then, with its top image climbing and looser limits for the others, to 0.04 eV/Å or for 80 steps. A band that passes a resting place is split there. A top image that hasn't settled is then moved on its own, by BFGS. A hop is given up if its ends relax to other places, if over 0.12 eV/Å is left on its top image, or if an atom jumps over 2.2 Å between images. In a larger cell BFGS relaxes each form and saddle to 0.01 eV/Å or for 110 steps, with a saddle kept from moving along its unstable mode, or along its band if none is found. It counts as lost there if its fastest atom's distance to one of its 4 nearest neighbours changes by over 0.3 Å. Any band still running 120 minutes into the search is stopped, and so is any relaxation at 180 minutes.", "Fixed settings of the denser bands in PET-MAD: up to 12 hops that still have no saddle, and may decide the easiest path or the barrier that was asked for, get such bands from two starts, and keep the lower. Those have 7 to 35 images between their ends, whatever number the run has set, and springs of 5 eV/Å². FIRE moves them whole for up to 250 steps, and only then do their top images climb, by BFGS. They are given up 220 minutes into the search, and in this potential the search's other two limits on time are 180 minutes longer than usual.", "Fixed settings of DFT's correction of a hop: it takes up to 10 quasi-Newton steps, which start from the potential's force constants and move no atom over 0.2 Å. They end once the next is predicted to change the energy by under 0.02 eV, or 0.06 after the last that is allowed, and that change is added. A saddle whose first forces reach 0.15 eV/Å (rms) is also tested by a step off it, if any step is left.", "The values leave out spin–orbit coupling."], "caution": "Some of these results are doubtful; see the notes after them.", "structure": {"cell": {"a": 6.921, "b": 11.991, "c": 11.566, "beta": 101.53}, "sites": [["Pt", "2a", 0, 0, 0], ["Pt", "4g", 0, 0.3332, 0], ["Pt", "4h", 0, 0.1666, 0.5], ["Rh", "2d", 0, 0.5, 0.5], ["Te", "4i", 0.21, 0, 0.62], ["Te", "4i", 0.3739, 0, 0.1212], ["Te", "8j", 0.1259, 0.1667, 0.8782], ["Te", "8j", 0.205, 0.335, 0.62]], "relaxed_in": "r²SCAN+rVV10", "starting_structure": "a calculated one from the Alexandria database"}, "values": {"barrier_eV": 1.82, "path_crosses_the_crystal": "along a", "hops_calculated_in_DFT": [{"between": "Te2 and Te1", "length_Å": 3.72, "direction": "in the ac plane", "saddle_above_the_lowest_form_eV": 1.74}, {"between": "Te2 and Te4", "length_Å": 3.72, "saddle_above_the_lowest_form_eV": 1.77}, {"between": "Te3 and Te4", "length_Å": 3.73, "saddle_above_the_lowest_form_eV": 1.8}, {"between": "Te3 and Te1", "length_Å": 3.73, "saddle_above_the_lowest_form_eV": 1.82}, {"between": "Te3 and Te4", "length_Å": 3.73, "saddle_above_the_lowest_form_eV": 1.84}, {"between": "Te4 and Te1", "length_Å": 4.02, "direction": "in the ab plane", "saddle_above_the_lowest_form_eV": 1.89}, {"between": "Te4 and Te1", "length_Å": 4.02, "direction": "along b", "saddle_above_the_lowest_form_eV": 1.9}, {"between": "Te4 and Te4", "length_Å": 4.02, "direction": "in the ab plane", "saddle_above_the_lowest_form_eV": 1.91}, {"between": "Te4 and Te1", "length_Å": 3.96, "direction": "in the ab plane", "saddle_above_the_lowest_form_eV": 2.0}, {"between": "Te2 and Te3", "length_Å": 4.0, "direction": "along b", "saddle_above_the_lowest_form_eV": 2.1}, {"between": "Te2 and Te3", "length_Å": 4.0, "direction": "in the ab plane", "saddle_above_the_lowest_form_eV": 2.11}, {"between": "Te3 and Te3", "length_Å": 4.0, "direction": "in the ab plane", "saddle_above_the_lowest_form_eV": 2.12}], "energy_above_the_lowest_form_eV": {"Te2": 0.0, "Te3": 0.02}, "neighbours_of_the_moving_atom": {"at_the_limiting_saddle": "1 Pt at 2.86 Å, 3 more Pt at 3.41 to 4.09 Å and 1 Rh at 4.11 Å", "nearest_other_atom_there": "Te at 3.32 Å", "nearest_Pt_there_had_they_not_moved": "3.04 Å", "nearest_Pt_when_it_is_on_its_lattice_site": "2 at 2.69 Å"}, "size_correction_in_the_barrier_eV": 0.0, "by_the_learned_potential_alone": {"barrier_eV": 1.77, "energies_along_the_limiting_hop_without_size_correction_eV": [0.01, 0.19, 1.32, 1.78, 1.56, 1.12, 0.67, 0.23, 0.16], "limiting_hop_bows_by_Å": 0.2}}, "ground_state": {"method": "r²SCAN+rVV10", "program": "dft", "energy_above_hull_meV_per_atom": 14, "magnetic_order": "none"}, "notes_on_the_results": {"notes": ["As the potential relaxes it, without DFT, the vacancy is lowest at Te2. It is 0.01 eV higher at Te3, 0.17 eV higher at Te4 and 0.17 eV higher at Te1.", "On the potential's vacancy and saddle, r²SCAN+rVV10 found forces of 0.09 eV/Å (rms). Relaxing them in r²SCAN+rVV10 moved atoms by up to 0.12 Å. That took 1 step for the vacancy and 1 step for the saddle.", "Of 31 candidate hops, the potential has a finished band for each. With no correction for the cell's size, it has the limiting hop's top at 1.78 eV. The lowest hops that this calculation left to the potential are one from Te4 to Te4, of 3.96 Å along b, with its top at 1.78 eV; one from Te2 to Te3, of 4.00 Å in the ab plane, at 1.97 eV; one from Te3 to Te3, of 4.00 Å along b, at 1.98 eV.", "By the potential alone, on structures that it relaxed and with its size corrections, joining hops into one network in the ab plane takes no more than its own easiest path.", "Joining hops into one network in all three directions takes 2.71 eV, by a calculation that rests partly on structures which only the potential relaxed.", "To the potential this lattice is squeezed, with a mean pressure of 1.5 GPa, which can shift its own values.", "In the supercell the potential has 1.77 eV for the saddle that limits its own easiest path, and on the same structures, with no atom moved, a second potential, PET-OMat, has 1.64 eV."]}, "run_times": {"this_property": ["The learned potential PET-MAD, relaxations and nudged elastic bands for a vacancy's hops, then single points of the smaller cell in PET-OMat (53 atoms, at least 31 paths, minima and saddles relaxed again with 323 atoms): 19 min on 16 vCPUs (AMD EPYC).", "The learned potential PET-MAD, finite-difference Hessian to precondition DFT's steps, 14 runs (53 atoms): 26 to 52 s each on 4 vCPUs, summing to 8.3 min.", "r²SCAN+rVV10 single point, 28 runs (53 atoms, 45 k-points): 47 s to 3.8 min each on 16 vCPUs, summing to 78 min.", "Together these used 26 vCPU-hours."]}}